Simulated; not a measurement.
{"formula": "Sr3BrCl5", "space_group": "C2/m", "property": "effective masses", "method": {"name": "r²SCAN+rVV10 without spin–orbit coupling or phonons, as the bare bands' conductivity masses, averaged over each edge's carriers at 300 K", "program": "The DFT code and BoltzTraP2 26.3.1", "known_error": "We have no test on bands as narrow as its holes', whose masses depend strongly on the functional, and whose real carriers often hop as small polarons, while in our tests the electrons' masses of 12 semiconductors were 8% off HSE06's."}, "notes": ["A carrier's mass is the harmonic mean over directions.", "The distance to the next band is the least at one k-point, among the states within 0.1 eV of the edge.", "A density-of-states mass gives the effective density of states at 300 K, and can lie under the conductivity mass where a band isn't parabolic.", "The remaining notes are on the crystal's structure and ground state.", "The gap of a halide in r²SCAN+rVV10 is typically 25 to 35% too narrow, by our tests."], "structure": {"cell": {"a": 13.197, "b": 9.38, "c": 10.581, "beta": 111.96}, "sites": [["Sr", "2a", 0, 0, 0], ["Sr", "2c", 0, 0, 0.5], ["Sr", "4i", 0.3311, 0, 0.8304], ["Sr", "4i", 0.3467, 0, 0.3222], ["Br", "4i", 0.1133, 0, 0.3044], ["Cl", "4g", 0, 0.3075, 0], ["Cl", "4i", 0.2294, 0, 0.03], ["Cl", "4i", 0.4226, 0, 0.6197], ["Cl", "8j", 0.1601, 0.195, 0.6754]], "relaxed_in": "r²SCAN+rVV10", "starting_structure": "a calculated one from the Alexandria database"}, "values": {"electron_mass_mₑ": 0.46, "electron_masses_by_direction_mₑ": {"at 2° from [101]": 0.4, "at 15° from [10−1]": 0.49, "along b": 0.5}, "electron_density_of_states_mass_mₑ": 0.45, "effective_density_of_conduction_states_at_300_K_per_cm3": 7.6e+18, "conduction_bottom_at": "Γ", "distance_to_the_next_conduction_band_eV": 0.45, "hole_mass_mₑ": 4.8, "hole_masses_by_direction_mₑ": {"at 3° from a": 3.3, "along b": 4.4, "at 3° from the normal to the ab plane": 11}, "hole_density_of_states_mass_mₑ": 3.9, "effective_density_of_valence_states_at_300_K_per_cm3": 2e+20, "valence_top_at": "Γ", "distance_to_the_next_valence_band_eV": 0.03}, "ground_state": {"method": "r²SCAN+rVV10", "program": "dft", "energy_above_hull_meV_per_atom": 93, "magnetic_order": "none"}, "run_times": {"this_property": ["r²SCAN+rVV10 single point with band energies, 5 runs (18 atoms, 18 k-points): from 12 s (bands at 30 k-points) to 62 s (bands at 320 k-points) on 16 vCPUs (Intel Xeon), summing to 3.1 min.", "BoltzTraP2, band interpolation and Boltzmann transport (18 atoms, 7 bands, 300 irreducible k-points): 5 s on 4 vCPUs (AMD EPYC).", "Together these used 50 vCPU-minutes."]}}